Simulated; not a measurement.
{"formula": "Pd15Sn4Bi", "space_group": "P4/mmm", "property": "plasma frequency and Fermi velocity", "method": {"name": "r²SCAN", "program": "The DFT code and BoltzTraP2 26.3.1", "known_error": "In our tests on 28 metals, its plasma frequencies missed the measured ones by 13% in the median and were mostly too high, most of all in the magnets Fe and FeSn, at 1.7 and 2.6 times the measured."}, "notes": ["BoltzTraP2 interpolated the bands from 1143 irreducible k-points. The sums over the Fermi surface are at 300 K, without spin–orbit coupling. The plasma frequency is Drude's, unscreened. All electrons are taken to have one mean free path λ, which isn't calculated. Correlations that make electrons heavier are left out."], "values": {"plasma_frequency_eV": 2.28, "rms_fermi_velocity_1e5_m_per_s": 4.27, "resistivity_times_mean_free_path_1e-16_ohm_m2": 42.4, "lowest_plasma_frequency_eV": 1.88, "highest_plasma_frequency_eV": 2.46, "resistivity_times_mean_free_path_along_best_axis_1e-16_ohm_m2": 36.2, "resistivity_times_mean_free_path_along_worst_axis_1e-16_ohm_m2": 64.2}, "structure": {"cell": {"a": 4.022, "c": 20.097}, "sites": [["Pd", "1a", 0, 0, 0], ["Pd", "2e", 0, 0.5, 0.5], ["Pd", "2g", 0, 0, 0.2022], ["Pd", "2g", 0, 0, 0.4007], ["Pd", "4i", 0, 0.5, 0.1046], ["Pd", "4i", 0, 0.5, 0.3018], ["Sn", "2h", 0.5, 0.5, 0.2046], ["Sn", "2h", 0.5, 0.5, 0.4016], ["Bi", "1c", 0.5, 0.5, 0]], "relaxed_in": "r²SCAN", "starting_structure": "a calculated one from the Alexandria database"}, "ground_state": {"method": "r²SCAN", "program": "dft", "energy_above_hull_meV_per_atom": 0, "magnetic_order": "none"}, "notes_on_the_results": {"notes": ["The plasma frequency is 2.46 eV in the ab plane and 1.88 along c, with a root mean square of 2.28. On their own k-mesh, these sums have 0.18 states per eV and atom at the Fermi level.", "The resistivity times λ is 36.2 × 10⁻¹⁶ Ω m² in the ab plane and 64.2 along c, with a harmonic mean of 42.4."]}, "run_times": {"this_property": ["r²SCAN single point with band energies, 11 runs (20 atoms, 144 k-points): from 22 s (bands at 40 k-points) to 2.1 min (bands at 320 k-points) on 16 vCPUs (Intel Xeon), summing to 14 min.", "BoltzTraP2, band interpolation and Boltzmann transport, 5 runs (20 atoms, 14 bands): from 3 s (40 irreducible k-points) to 11 s (1,143 irreducible k-points) on 4 vCPUs (AMD EPYC), summing to 24 s.", "Together these used 3.7 vCPU-hours."]}}